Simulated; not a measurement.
{"formula": "C18H19N", "space_group": "C2", "property": "relaxed structure and formation energy", "method": {"name": "r²SCAN+rVV10", "program": "dft", "known_error": "On molecular and organic crystals with hydrogen in our tests, none with a Hubbard U, it put 14 formation energies 0.1 eV per atom below their measured enthalpies, and made volumes 5% too small, on average. Its competing phases and elements may have used any of our builds. Put on one zero, their energies agreed within 0.13 meV per atom in nine of ten, but about one magnetic run in fifty ended in another state."}, "notes": ["The hull is built from a list of measured and predicted phases of these elements, in the same method. Most of those were relaxed by a learned potential and then loosely by DFT, which in a few left the potential's cell as it was.", "The formation energy leaves out zero-point energy, which matters with so much hydrogen.", "The cohesive energy is relative to free atoms, and not to free molecules.", "An organic compound can lie far above the hull and still keep, since its bonds change only over high barriers.", "The groups are judged by their atoms' distances, and leave out bonds to metals.", "A label such as C1 counts that element's sites, in the structure's order.", "The formation energy is relative to graphite, H₂ molecules and N₂ molecules.", "Our list of phases has no other structure of this formula, so none was compared.", "In a crystal of molecules, the gap in r²SCAN+rVV10 was typically 35 to 45% narrower than by G₀W₀ in our tests."], "values": {"formation_energy_eV_per_atom": -0.029, "energy_above_hull_meV_per_atom": 145, "cohesive_energy_eV_per_atom": 4.97, "band_gap_eV": 3.44, "gap_is_direct": false, "least_direct_gap_eV": 3.49, "density_g_per_cm3": 1.25, "volume_Å3_per_atom": 8.74, "magnetic_order": "none", "covalent_groups_of_non_metals_per_formula_unit": {"C18H19N": 1}, "dimensions_of_bonding": 0, "is_polar": true, "nearest_neighbours_Å": {"C–H": 1.08, "C–N": 1.33, "C–C": 1.39}, "neighbours": {"C1 and C2": "3 H at 1.09 Å and 1 C at 1.52 Å", "C3": "4 C (2 at 1.52, 1 at 1.56 and 1 at 1.57 Å)", "C4 and C15": "2 H at 1.09 to 1.10 Å (107 to 110° apart) and 2 C at 1.51 to 1.56 Å (C–C–C 86 to 111°)", "C5 and C12": "1 H at 1.09 Å and 3 C at 1.49 to 1.57 Å", "C6, C11 and C14": "3 C at 1.39 to 1.51 Å", "C7, C8, C9, C10, C16 and C17": "1 H at 1.08 to 1.09 Å and 2 C at 1.39 to 1.40 Å (C–C–C 119 to 121°)", "C13": "1 N at 1.34 Å and 2 C at 1.40 and 1.48 Å", "C18": "1 H at 1.09 Å, 1 N at 1.33 Å and 1 C at 1.39 Å (N–C–C 124°)", "H1, H2, H3, H4, H5, H6, H7, H8, H9, H10, H11, H12, H13, H14, H15, H16, H17, H18 and H19": "1 C at 1.08 to 1.10 Å", "N": "2 C at 1.33 and 1.34 Å (119° apart)"}, "lowest_mixture_of_other_formulas": [{"formula": "CH4", "space_group": "I-43m", "share_of_atoms": 0.526, "formation_energy_eV_per_atom": -0.258, "structure_is_from": "the Materials Project"}, {"formula": "C", "share_of_atoms": 0.368}, {"formula": "NH3", "space_group": "P2_13", "share_of_atoms": 0.105, "formation_energy_eV_per_atom": -0.365, "structure_is_from": "the Materials Project"}], "energy_above_that_mixture_meV_per_atom": 145}, "structure": {"cell": {"a": 17.41, "b": 6.177, "c": 12.384, "beta": 93.88}, "sites": [["C", "4c", 0.0031, -0.0082, 0.3189], ["C", "4c", 0.0652, 0.922, 0.1482], ["C", "4c", 0.0724, 0.0436, 0.2555], ["C", "4c", 0.0835, 0.4194, 0.3406], ["C", "4c", 0.0948, 0.2857, 0.239], ["C", "4c", 0.1202, 0.3095, 0.4398], ["C", "4c", 0.1216, 0.3979, 0.5427], ["C", "4c", 0.1309, 0.6393, 0.8756], ["C", "4c", 0.1327, 0.5726, 0.7685], ["C", "4c", 0.1543, 0.5, 0.9597], ["C", "4c", 0.1542, 0.1063, 0.4265], ["C", "4c", 0.155, 0.0205, 0.3139], ["C", "4c", 0.1561, 0.283, 0.6308], ["C", "4c", 0.1571, 0.3639, 0.7434], ["C", "4c", 0.18, 0.2118, 0.2423], ["C", "4c", 0.1804, 0.2938, 0.9354], ["C", "4c", 0.1817, 0.2263, 0.8288], ["C", "4c", 0.1864, 0.0032, 0.5184], ["H", "4c", 0.003, 0.8199, 0.3396], ["H", "4c", 0.0013, 0.083, 0.3941], ["H", "4c", 0.0157, 0.9833, 0.0982], ["H", "4c", 0.022, 0.4448, 0.3508], ["H", "4c", 0.05, 0.0262, 0.7302], ["H", "4c", 0.0555, 0.7494, 0.1615], ["H", "4c", 0.0695, 0.3653, 0.1661], ["H", "4c", 0.0955, 0.5551, 0.5541], ["H", "4c", 0.109, 0.5803, 0.3328], ["H", "4c", 0.1116, 0.8018, 0.8931], ["H", "4c", 0.116, 0.9387, 0.1019], ["H", "4c", 0.1166, 0.6873, 0.7049], ["H", "4c", 0.1532, 0.5523, 0.0431], ["H", "4c", 0.1849, 0.8655, 0.3097], ["H", "4c", 0.1979, 0.1566, 0.1646], ["H", "4c", 0.2002, 0.1844, 0.9997], ["H", "4c", 0.2015, 0.0655, 0.8098], ["H", "4c", 0.213, 0.8446, 0.5115], ["H", "4c", 0.2231, 0.3222, 0.2792], ["N", "4c", 0.1878, 0.0875, 0.6175]], "relaxed_in": "r²SCAN+rVV10", "before_relaxation": {"source": "a measured one from the Crystallography Open Database", "space_group": "C2", "cell": {"a": 17.948, "b": 6.286, "c": 12.509, "beta": 93.78}, "sites": [["C", "4c", 0.0078, 0, 0.3216], ["C", "4c", 0.0685, 0.931, 0.1516], ["C", "4c", 0.0754, 0.0515, 0.258], ["C", "4c", 0.0861, 0.4206, 0.3428], ["C", "4c", 0.0969, 0.29, 0.2427], ["C", "4c", 0.122, 0.3115, 0.4416], ["C", "4c", 0.1229, 0.3967, 0.5437], ["C", "4c", 0.1296, 0.6316, 0.8733], ["C", "4c", 0.1313, 0.5646, 0.7673], ["C", "4c", 0.1539, 0.4979, 0.9555], ["C", "4c", 0.155, 0.1125, 0.4277], ["C", "4c", 0.1557, 0.0284, 0.3158], ["C", "4c", 0.1559, 0.2831, 0.6306], ["C", "4c", 0.1564, 0.3625, 0.7429], ["C", "4c", 0.1798, 0.2164, 0.245], ["C", "4c", 0.181, 0.3001, 0.9321], ["C", "4c", 0.1817, 0.2314, 0.8265], ["C", "4c", 0.1864, 0.0109, 0.5182], ["H", "4c", 0.0071, 0.8473, 0.3374], ["H", "4c", 0.0111, 0.0805, 0.3888], ["H", "4c", 0.0252, 0.9844, 0.1078], ["H", "4c", 0.0321, 0.4398, 0.3514], ["H", "4c", 0.038, 0.0391, 0.7207], ["H", "4c", 0.0619, 0.7789, 0.1654], ["H", "4c", 0.077, 0.3561, 0.1739], ["H", "4c", 0.1011, 0.532, 0.5548], ["H", "4c", 0.1087, 0.5631, 0.3352], ["H", "4c", 0.1118, 0.7698, 0.8888], ["H", "4c", 0.1139, 0.9524, 0.1134], ["H", "4c", 0.1149, 0.6584, 0.711], ["H", "4c", 0.1519, 0.542, 0.0279], ["H", "4c", 0.1817, 0.8895, 0.3067], ["H", "4c", 0.1966, 0.1731, 0.1744], ["H", "4c", 0.1993, 0.2093, 0.9885], ["H", "4c", 0.1998, 0.0931, 0.8116], ["H", "4c", 0.2087, 0.8757, 0.5093], ["H", "4c", 0.2156, 0.3161, 0.282], ["N", "4c", 0.1871, 0.0917, 0.6178]]}}, "measured": ["Measured at 173 K: a = 17.948 Å, b = 6.286 Å, c = 12.509 Å and β = 93.78° (Djukic et al., Dalton Transactions, 2009; COD 7000939). The relaxed volume is 5.6% smaller. In the measured cell, the relaxed fractional coordinates put every atom but H within 0.10 Å of its measured place, and every H within 0.25 Å. A measured place of H is often rough, above all where it was found with X-rays, which hardly see H and put it too near the atom that it is bonded to."], "notes_on_the_results": {"notes": ["DFT reaches this structure both by itself and after a learned potential has taken the relaxation's first steps. No distortion of lower symmetry was looked for, except any that an order of spins or orbitals brings, so the crystal may be unstable against one.", "Its volume ends 6% smaller than in the measured structure from which it began. The calculation leaves out thermal and zero-point expansion.", "The strongest bonds, judged by their lengths, form separate C₁₈H₁₉N groups, and the shortest contact between those is H–H at 2.05 Å. Between atoms other than H it is C–C at 3.38 Å.", "No moments survive from a start with parallel spins.", "The band gap is indirect, from the zone-boundary point k = (1, 0, −0.5) to a point near k = (0.08, 0.36, 0.47). The least direct gap lies at a point near k = (0.37, 0.31, 0.46). Here k is in the reciprocal axes of the conventional cell."]}, "run_times": {"relaxation_and_ground_state": ["The learned potential PET-MAD, first guess at the structure, which DFT may not use (76 atoms): 46 s on 4 vCPUs (Intel Xeon).", "r²SCAN+rVV10 single point, 2 runs (76 atoms, 16 k-points, spin-polarised): 11 to 23 s each on 16 vCPUs (AMD EPYC).", "r²SCAN+rVV10 relaxation, 3 runs (76 atoms): from 30 s (60 k-points, 2 steps) to 52 s (12 k-points, 11 steps) on 16 vCPUs (AMD EPYC), summing to 1.9 min.", "r²SCAN+rVV10 single point with band energies, 3 runs (76 atoms, 16 k-points): from 18 s (bands at 17 k-points) to 40 s (bands at 56 k-points) on 16 vCPUs (AMD EPYC), summing to 96 s.", "Together these used 68 vCPU-minutes."]}}